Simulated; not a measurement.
{"formula": "La2IrAg", "space_group": "P2_1/m", "property": "barrier to an atom's migration", "of": {"atom": "La", "mechanism": "vacancy", "path": "the easiest that leads in all three directions"}, "method": {"name": "r²SCAN in a supercell, on paths from nudged elastic bands in the learned potential PET-MAD", "program": "The DFT code, with UPET 0.3.1 and ASE 3.30 for the paths", "known_error": ""}, "notes": ["The barrier is the least energy, above the lowest form of one isolated vacancy, at which the hops that were found join into one network in three directions. The energy to make the vacancy, its binding to other defects, and zero-point motion are left out.", "The supercell has 64 atoms and repeats every 12.3 Å, with the crystal's lattice held. The vacancy is neutral, since the crystal is a metal.", "The potential's own figures and the size corrections come from structures that the learned potential PET-MAD relaxed and DFT didn't. The potential was trained on r²SCAN.", "Each energy has its own size correction, for the strain between the defect and its periodic copies, which the potential finds in a cell of 320 atoms.", "An element's sites are numbered in the order in which the structure lists them.", "The search follows a limited number of forms and hops, and can miss a lower path.", "Fixed settings of the search for hops, unless a run says otherwise: BFGS relaxes the defect's forms to 0.015 eV/Å or for 150 steps, whichever comes first. Each hop is first relaxed halfway along, in up to 5 of the roomiest ways past the atoms in between. Only hops that may bear on a barrier, and a few more, get a band, by one of those ways. Another way gets one only if its middle lies below that band's top, so a lower way can be missed. A band starts with 5 to 9 images between its ends, and has springs of 1 eV/Å² and the improved tangent. FIRE moves it to 0.3 eV/Å or for 25 steps, and then, with its top image climbing and looser limits for the others, to 0.04 eV/Å or for 80 steps. A band that passes a resting place is split there. A top image that hasn't settled is then moved on its own, by BFGS. A hop is given up if its ends relax to other places, if over 0.12 eV/Å is left on its top image, or if an atom jumps over 2.2 Å between images. In a larger cell BFGS relaxes each form and saddle to 0.01 eV/Å or for 110 steps, with a saddle kept from moving along its unstable mode, or along its band if none is found. It counts as lost there if its fastest atom's distance to one of its 4 nearest neighbours changes by over 0.3 Å. Any band still running 120 minutes into the search is stopped, and so is any relaxation at 180 minutes.", "Fixed settings of the denser bands in PET-MAD: up to 12 hops that still have no saddle, and may decide the easiest path or the barrier that was asked for, get such bands from two starts, and keep the lower. Those have 7 to 35 images between their ends, whatever number the run has set, and springs of 5 eV/Å². FIRE moves them whole for up to 250 steps, and only then do their top images climb, by BFGS. They are given up 220 minutes into the search, and in this potential the search's other two limits on time are 180 minutes longer than usual.", "Fixed settings of DFT's correction of a hop: it takes up to 10 quasi-Newton steps, which start from the potential's force constants and move no atom over 0.2 Å. They end once the next is predicted to change the energy by under 0.02 eV, or 0.06 after the last that is allowed, and that change is added. A saddle whose first forces reach 0.15 eV/Å (rms) is also tested by a step off it, if any step is left.", "The values leave out spin–orbit coupling."], "caution": "The crystal's structure or ground state is in some doubt; see the notes after the results.", "structure": {"cell": {"a": 6.168, "b": 4.476, "c": 8.37, "beta": 111.3}, "sites": [["La", "2e", 0.2174, 0.25, 0.1577], ["La", "2e", 0.2463, 0.25, 0.726], ["Ir", "2e", 0.6978, 0.25, 0.0427], ["Ag", "2e", 0.6538, 0.25, 0.5355]], "relaxed_in": "r²SCAN", "starting_structure": "a guess, made by putting other elements into another crystal's structure, and relaxing or resizing it with learned potentials"}, "values": {"barrier_in_all_three_directions_eV": 1.6, "hops_calculated_in_DFT": [{"between": "La2 and La2", "length_Å": 4.49, "saddle_above_the_lowest_form_eV": 1.6}], "neighbours_of_the_moving_atom": {"at_the_limiting_saddle": "2 Ag at 2.96 Å and 2 Ir at 3.38 Å", "nearest_other_atom_there": "La at 3.78 Å", "nearest_Ag_there_had_they_not_moved": "2.52 Å", "nearest_Ag_when_it_is_on_its_lattice_site": "4 at 3.34 to 3.43 Å"}, "size_correction_in_the_barrier_eV": -0.05, "by_the_learned_potential_alone": {"barrier_in_all_three_directions_eV": 1.55, "energies_along_the_limiting_hop_without_size_correction_eV": [0.0, 0.15, 0.54, 1.12, 1.5, 1.6, 1.48, 1.12, 0.55, 0.15, 0.0], "limiting_hop_bows_by_Å": 0.1}}, "ground_state": {"method": "r²SCAN", "program": "dft", "energy_above_hull_meV_per_atom": 0, "magnetic_order": "none"}, "notes_on_the_results": {"notes": ["As the potential relaxes it, without DFT, the vacancy is lowest at La2. It is 0.16 eV higher at La1.", "The path also needs 3 other kinds of hop, with lower saddles, which this calculation left to the potential. Only hops between La's own sites were tried, though in an alloy a path through another element's may be lower.", "On the potential's vacancy and saddle, r²SCAN found forces of 0.08 eV/Å (rms). Relaxing them in r²SCAN moved atoms by up to 0.12 Å. That took 1 step for the vacancy and 2 steps for the saddle.", "Of 16 candidate hops, the potential has a finished band for 7. With no correction for the cell's size, it has the limiting hop's top at 1.60 eV. The lowest hops that this calculation left to the potential are one from La2 to La1, of 3.68 Å along c, with its top at 0.56 eV; one from La2 to La1, of 3.82 Å, at 0.66 eV; one from La1 to La1, of 3.75 Å, at 0.77 eV. Those with no finished band include one from La1 to La1, of 4.48 Å along b, whose roughly relaxed middle lies at 2.55 eV.", "The easiest path, which crosses the crystal along b, takes 0.79 eV, by a calculation that rests partly on structures which only the potential relaxed.", "To the potential this lattice is stretched, with a mean tension of 1.0 GPa, which can shift its own values.", "In the supercell the potential has 0.66 eV for the saddle that limits its own easiest path, and on the same structures, with no atom moved, a second potential, PET-OMat, has 0.91 eV.", "The remaining notes are on the crystal's structure and ground state.", "Learned potentials relaxed some other structures of this formula and put them higher, and DFT didn't calculate them, so one may still be lower."]}, "run_times": {"this_property": ["The learned potential PET-MAD, relaxations and nudged elastic bands for a vacancy's hops, then single points of the smaller cell in PET-OMat (63 atoms, at least 7 paths, minima and saddles relaxed again with 319 atoms): 2.5 min on 16 vCPUs (Intel Xeon).", "The learned potential PET-MAD, finite-difference Hessian to precondition DFT's steps, 2 runs (63 atoms): 40 to 56 s each on 4 vCPUs (AMD EPYC).", "r²SCAN single point, 5 runs (63 atoms, 36 k-points): 2.0 to 4.9 min each on 16 vCPUs, summing to 16 min.", "Together these used 5.0 vCPU-hours."]}}